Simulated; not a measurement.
{"formula": "Ba2Zn3AlSn4", "space_group": "P-4m2", "property": "Bader charges", "method": {"name": "r²SCAN, with Bader's analysis of the density", "program": "our DFT code", "known_error": "In our tests on over 100 crystals, our DFT code's and VASP's mean charges of an element differed by 0.01 e in the median, and by about 0.3 e at most, in perchlorates, where our DFT code's match a calculation with all the electrons."}, "notes": ["Sites are numbered by element in the order of the structure's list, and are given only where an element's atoms differ by 0.05 e or more.", "A Bader charge is not an oxidation state: in a salt it's usually smaller, and in an alloy it also counts how the atoms share the space.", "Our own script averages the atoms' charges, and gives any maximum of the density on a bond between two like atoms of a non-metal or metalloid to those atoms.", "Electrons between the atoms, as in an electride, count as an atom's unless the density has a maximum there.", "The values leave out spin–orbit coupling."], "structure": {"cell": {"a": 4.812, "c": 11.227}, "sites": [["Ba", "2g", 0, 0.5, 0.248], ["Zn", "1a", 0, 0, 0], ["Zn", "2g", 0, 0.5, 0.6305], ["Al", "1b", 0.5, 0.5, 0], ["Sn", "1c", 0.5, 0.5, 0.5], ["Sn", "1d", 0, 0, 0.5], ["Sn", "2g", 0, 0.5, 0.8704]], "relaxed_in": "r²SCAN", "starting_structure": "a calculated one from the Alexandria database"}, "values": {"mean_charges_e": {"Ba": 1.26, "Zn": -0.1, "Al": 0.83, "Sn": -0.76}, "charges_of_unlike_sites_e": {"Zn1": -0.05, "Zn2": -0.13, "Sn1": -0.43, "Sn2": -0.43, "Sn3": -1.09}, "mean_basin_volumes_Å3": {"Ba": 27.8, "Zn": 19.6, "Al": 16.5, "Sn": 32.3}}, "ground_state": {"method": "r²SCAN", "program": "our DFT code", "energy_above_hull_meV_per_atom": 8, "magnetic_order": "none"}, "run_times": {"this_property": ["Our DFT code, r²SCAN single point with Bader charges (10 atoms, 384 k-points): 44 s on 4 vCPUs (AMD EPYC)."]}}